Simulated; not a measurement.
{"formula": "Co2IrAl3", "space_group": "P4/mmm", "property": "relaxed structure and formation energy", "method": {"name": "r²SCAN", "program": "dft", "known_error": "On magnetic metals in our tests, it missed measured formation enthalpies by 0.08 eV per atom and volumes by 2% on average. Its competing phases and elements may have used any of our builds. Put on one zero, their energies agreed within 0.13 meV per atom in nine of ten, but about one magnetic run in fifty ended in another state."}, "notes": ["A learned potential took the relaxation's first steps, and DFT finished it. No distortion of lower symmetry was looked for, except any that an order of spins or orbitals brings, so the crystal may be unstable against one.", "The values with spin–orbit coupling rest on a further run, with no atom moved and the spins started along c. All the others leave it out.", "The hull is built from a list of measured and predicted phases of these elements, in the same method. Most of those were relaxed by a learned potential and then loosely by DFT, which in a few left the potential's cell as it was.", "In our tests the cohesive energies of 22 transition metals missed by 0.4 eV per atom on average, and a compound carries its elements' errors in proportion.", "The states at the Fermi level are averaged over about 0.1 eV.", "A label such as Al1 counts that element's sites, in the structure's order.", "The formation energy is relative to ferromagnetic fcc Co (lower in r²SCAN than its usual form), fcc Ir and fcc Al.", "Our list of phases has no other structure of this formula, so none was compared.", "r²SCAN puts the magnetic metals Cr, Fe and Co too low in energy beside many of their compounds, so one that has been made can seem unstable, most of all where that element is among its competing phases. In our tests, the formation energies of CoSb, Co₂P, Zr₂Co, HfCo₂, FeGe, FeSi and Cr₃Si lay about 0.1 to 0.2 eV per atom above measured ones, but those of Pt's alloys with Cr or Fe (CrPt₃, FePt, FePt₃ and Fe₃Pt) lay about as far below.", "r²SCAN can give a metal moments that are too large, or that the real one lacks, and can choose the wrong order."], "values": {"formation_energy_eV_per_atom": -0.707, "energy_above_hull_meV_per_atom": 17, "cohesive_energy_eV_per_atom": 5.27, "band_gap_eV": 0.0, "states_at_fermi_level_per_eV_per_atom": 0.21, "unenhanced_sommerfeld_coefficient_mJ_per_K2_per_mol_of_atoms": 0.5, "density_g_per_cm3": 8.94, "volume_Å3_per_atom": 12.11, "magnetic_order": "antiferromagnetic", "kind_of_order_is_decided_in_this_method": true, "net_moment_μB_per_formula_unit": 0.0, "formation_energy_with_spin_orbit_eV_per_atom": -0.698, "band_gap_with_spin_orbit_eV": 0.0, "states_at_fermi_level_with_spin_orbit_per_eV_per_atom": 0.21, "dimensions_of_bonding": 3, "is_polar": false, "nearest_neighbours_Å": {"Co–Al": 2.47, "Ir–Al": 2.57}, "neighbours": {"Co": "8 Al (4 at 2.47 and 4 at 2.48 Å), 5 Co (1 at 2.75 and 4 at 2.91 Å) and 1 Ir at 2.91 Å", "Ir": "8 Al at 2.57 Å, 4 Ir at 2.91 Å and 2 Co at 2.91 Å", "Al1": "8 Co at 2.48 Å and 6 Al (2 at 2.74 and 4 at 2.91 Å)", "Al2": "4 Co at 2.47 Å, 4 Ir at 2.57 Å and 5 Al (1 at 2.74 and 4 at 2.91 Å)"}, "lowest_mixture_of_other_formulas": [{"formula": "CoIrAl2", "space_group": "Fm-3m", "share_of_atoms": 0.667, "formation_energy_eV_per_atom": -0.816, "structure_is_from": "the Materials Project"}, {"formula": "CoAl", "space_group": "Pm-3m", "share_of_atoms": 0.333, "formation_energy_eV_per_atom": -0.537, "structure_is_from": "the Materials Project"}], "energy_above_that_mixture_meV_per_atom": 17}, "structure": {"cell": {"a": 2.91, "c": 8.58}, "sites": [["Co", "2g", 0, 0, 0.3395], ["Ir", "1a", 0, 0, 0], ["Al", "1d", 0.5, 0.5, 0.5], ["Al", "2h", 0.5, 0.5, 0.1802]], "relaxed_in": "r²SCAN", "before_relaxation": {"source": "a calculated one from the Alexandria database", "space_group": "P4/mmm", "cell": {"a": 2.923, "c": 8.686}, "sites": [["Co", "2g", 0, 0, 0.3393], ["Ir", "1a", 0, 0, 0], ["Al", "1d", 0.5, 0.5, 0.5], ["Al", "2h", 0.5, 0.5, 0.1804]]}}, "notes_on_the_results": {"notes": ["The relaxed crystal is itself among the listed phases, one from Alexandria.", "Its electrons could fill whole bands, but these overlap the next by at least 1.65 eV."]}, "run_times": {"relaxation_and_ground_state": ["The learned potential PET-OMat, first guess at the structure, which DFT may not use (6 atoms): 12 s on 4 vCPUs (AMD EPYC).", "r²SCAN single point, 17 runs: from 6 s (6 atoms, 432 k-points, light settings) to 19 s (12 atoms, 256 k-points, spin-polarised, light settings) on 4 vCPUs (AMD EPYC), summing to 3.6 min.", "r²SCAN single point (24 atoms, 128 k-points, spin-polarised, light settings): 19 s on 16 vCPUs (AMD EPYC).", "r²SCAN relaxation, 2 runs (6 atoms, 486 k-points, spin-polarised): 14 s (5 steps) and 19 s (6 steps) on 4 vCPUs (AMD EPYC).", "r²SCAN relaxation (12 atoms, 294 k-points, spin-polarised, 6 steps): 11 s on 16 vCPUs (AMD EPYC).", "r²SCAN single point, 2 runs (12 atoms, spin-polarised, light settings): 24 s (216 k-points) and 29 s (243 k-points) on 4 vCPUs (AMD EPYC).", "r²SCAN single point with band energies (6 atoms, 1,152 k-points, bands at 288 k-points, spin-polarised): 15 s on 16 vCPUs (AMD EPYC).", "r²SCAN single point with density of states (6 atoms, 288 k-points, 2,304-point k-mesh for the density of states, spin-polarised): 23 s on 4 vCPUs (AMD EPYC).", "r²SCAN+SOC single point with density of states (6 atoms, 288 k-points, 2,304-point k-mesh for the density of states): 17 s on 16 vCPUs (AMD EPYC).", "Together these used 39 vCPU-minutes."]}}